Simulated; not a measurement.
{"material": "amorphous Zr₀.₉La₀.₁O₁.₄₂N₀.₃₅ on monolayer WS₂", "family": "amorphous insulators on monolayer channels", "design": {"channel": "WS2", "host": "Zr", "guest": "La", "share": 0.1, "nitrogen": 0.2}, "what": "one periodic stack of amorphous Zr₀.₉La₀.₁O₁.₄₂N₀.₃₅ and monolayer WS₂, with two interfaces", "formula": "La4W12Zr36H8N14O61S24", "method": "A stack is periodic, with one perfect trigonal prismatic sheet of 12 formula units between the two faces of a film of the insulator. The film was melted and quenched alone by the learned potential PET-MAD, with every mass set to 25 u, and four hydrogens on each face, which extra anions balance (two H₂O in an oxide). Restraints kept it within 21 Å, the anions apart, and each hydrogen on an anion near its face. That potential, with D3's dispersion, laid the sheet on the film and set the stack's height. Then r²SCAN+rVV10 relaxed its atoms for up to about eight steps at Γ, and r²SCAN at one other k-point lined up the sheet and the film's middle by the potentials at their atoms. The insulator's edges are medians over 6 cells of the glass alone, which PET-MAD quenched and r²SCAN relaxed. They are from PBE0 with 1/ε∞ of exact exchange, in one snapshot of PET-MAD's zero-point and 300 K vibrations. The sheet is cut from the 2H crystal, as r²SCAN+rVV10 relaxes that. Its edges are the free sheet's in HSE06, each moved as spin–orbit coupling moves r²SCAN's. The code is our DFT code, but for the crystal, the spin–orbit shifts and the glass's ε∞, which are VASP's.", "check_against_measurements": {"summary": "This method failed its check, against 20 barriers for holes by photoemission on MoS₂ and WS₂ of one or more layers. A change of insulator was 1.31 eV off (root mean square), where 0.5 was allowed and predicting no change gives 1.28. The values were 1.0 eV off, and the worst, one each of TiO₂ and ZnO, 2.5 eV. Three changes of channel on silica were 0.95 eV off, against 0.57. Six conduction edges by internal photoemission were from 0.4 eV too low to 1.4 eV too high. These figures are from before hydrogen was tethered to the anions in the melt. The channel's gap, which the barrier for electrons subtracts, is unchecked, as are the density, the permittivity and the bonds.", "properties": {}}, "caveats": ["The barriers rest on the dipoles of the film's faces, which the potential and the assumed amount of hydrogen set, and the standard errors leave that out. The potential feels no long-range field, and nothing keeps a film unpolarised. So a stack's barriers are for the film's middle, between faces whose own can differ by 2 eV. An insulator that is grown on a sheet may meet it quite differently, and its screening of the sheet's gap isn't included.", "A stack has a gap if r²SCAN gives it over 0.3 eV at its one k-point. The others are averaged in, and the mean is unsound if they are the majority.", "By our own rule, a cell is partly crystallised if its cations' strongest Bragg peak is over half a perfect crystal's. Glassy ones have 0.15 to 0.4 of it, and some lie between.", "The hybrid's gaps of these glasses can miss those of real films by about 2 eV either way. Silica's is 9.9 eV against a measured 8.9 (Afanas'ev and Stesmans, 2000).", "The quick quench leaves defects in some films, such as molecules of water, or silicon with under four anions."], "against_photoemission": "This very pair wasn't compared. In the check's ZrO₂ on monolayer WS₂, the barrier for holes is 0.57 eV below one group's measured value. Nitrogen moves the valence edge, and this design may miss by another amount.", "this_stack": {"electron_barrier_ev": 1.274, "hole_barrier_ev": 0.773, "r2scan_gap_at_one_k_point_ev": 1.935}, "mean_of_all_stacks": {"electron_barrier_ev": 1.649, "hole_barrier_ev": 0.398, "percent_with_a_gap": 100.0}, "partly_crystallised": false, "strongest_bragg_peak_of_the_cations": 0.276, "closest_pair_across_without_hydrogen": {"atoms": "S–O", "angstrom": 3.18}, "hydrogens_on_no_anion": 0, "quench_ps": 14.1, "structure_from_learned_potential": {"lattice_angstrom": [[10.97, 0.0, 0.0], [-5.485, 9.5, 0.0], [0.0, 0.0, 28.035]], "sites_fractional": [["W", 0.162, 0.6671, 0.0602], ["S", 0.8286, 0.3336, 0.0043], ["S", 0.8288, 0.334, 0.1157], ["W", 0.3291, 0.0001, 0.0601], ["S", 0.9956, 0.6673, 0.0044], ["S", 0.9952, 0.6668, 0.1159], ["W", 0.1619, 0.1681, 0.0604], ["S", 0.8292, 0.834, 0.0044], ["S", 0.8282, 0.8336, 0.1159], ["W", 0.3285, 0.5005, 0.0601], ["S", 0.9953, 0.1669, 0.0046], ["S", 0.9949, 0.1673, 0.1159], ["W", 0.4952, 0.8335, 0.0601], ["S", 0.1618, 0.5004, 0.0044], ["S", 0.1617, 0.5004, 0.1159], ["W", 0.495, 0.3337, 0.0598], ["S", 0.1617, 0.0008, 0.0055], ["S", 0.1625, 0.001, 0.1157], ["W", 0.6618, 0.6677, 0.0598], ["S", 0.3279, 0.3335, 0.0044], ["S", 0.3291, 0.3342, 0.1159], ["W", 0.8283, 0.0001, 0.0602], ["S", 0.4948, 0.6668, 0.0042], ["S", 0.4954, 0.6672, 0.1157], ["W", 0.6622, 0.1671, 0.0601], ["S", 0.3287, 0.8339, 0.0043], ["S", 0.3289, 0.8342, 0.1158], ["W", 0.8292, 0.5005, 0.06], ["S", 0.4952, 0.1668, 0.0042], ["S", 0.4947, 0.1668, 0.1152], ["W", 0.9944, 0.8327, 0.0604], ["S", 0.6622, 0.5003, 0.0043], ["S", 0.662, 0.5016, 0.1148], ["W", 0.9951, 0.3338, 0.0601], ["S", 0.662, 0.0004, 0.0044], ["S", 0.6616, 0.0006, 0.1158], ["Zr", 0.1015, 0.1945, 0.3638], ["Zr", 0.8379, 0.1641, 0.5738], ["N", 0.4751, 0.4857, 0.4585], ["Zr", 0.8778, 0.7461, 0.7835], ["O", 0.6012, 0.8859, 0.3443], ["Zr", 0.6852, 0.1025, 0.3569], ["Zr", 0.2948, 0.0093, 0.3919], ["O", 0.2113, 0.8287, 0.3478], ["O", 0.5949, 0.7108, 0.5241], ["O", 0.1254, 0.4108, 0.3737], ["O", 0.3587, 0.9261, 0.7951], ["Zr", 0.5321, 0.4114, 0.3773], ["O", 0.8439, 0.9021, 0.7933], ["Zr", 0.047, 0.4318, 0.7296], ["O", 0.2631, 0.9001, 0.451], ["O", 0.062, 0.663, 0.5231], ["O", 0.0853, 0.8481, 0.8075], ["O", 0.7205, 0.261, 0.4088], ["O", 0.8931, 0.1614, 0.3783], ["O", 0.3145, 0.5795, 0.5881], ["O", 0.4246, 0.2155, 0.4177], ["O", 0.3388, 0.6961, 0.4028], ["Zr", 0.7615, 0.3816, 0.2747], ["O", 0.7842, 0.4923, 0.4842], ["O", 0.6148, 0.6917, 0.6528], ["N", 0.4331, 0.2016, 0.7988], ["Zr", 0.5541, 0.3526, 0.5859], ["Zr", 0.0606, 0.983, 0.6687], ["N", 0.6515, 0.3339, 0.2132], ["O", 0.027, 0.6185, 0.6208], ["O", 0.8604, 0.8166, 0.5184], ["O", 0.731, 0.9253, 0.5789], ["N", 0.5505, 0.0609, 0.6939], ["Zr", 0.0417, 0.9737, 0.5569], ["O", 0.6413, 0.9828, 0.7697], ["O", 0.5139, 0.2487, 0.5138], ["O", 0.7141, 0.8202, 0.4407], ["O", 0.9643, 0.4121, 0.2414], ["La", 0.3874, 0.9811, 0.5333], ["O", 0.0204, 0.5916, 0.417], ["O", 0.8415, 0.8128, 0.3315], ["Zr", 0.087, 0.3081, 0.4986], ["N", 0.1557, 0.1451, 0.7973], ["Zr", 0.9029, 0.588, 0.6851], ["O", 0.9167, 0.8101, 0.61], ["O", 0.29, 0.7989, 0.688], ["O", 0.8846, 0.985, 0.6994], ["Zr", 0.2278, 0.6661, 0.6307], ["N", 0.9954, 0.8042, 0.7105], ["O", 0.6872, 0.5544, 0.5522], ["O", 0.0245, 0.0947, 0.6056], ["O", 0.7238, 0.5976, 0.4024], ["N", 0.2609, 0.0363, 0.7079], ["Zr", 0.694, 0.2625, 0.6621], ["O", 0.7427, 0.587, 0.8238], ["Zr", 0.3203, 0.4972, 0.4088], ["Zr", 0.1706, 0.8173, 0.7431], ["O", 0.7111, 0.2807, 0.7988], ["Zr", 0.2461, 0.0475, 0.8313], ["O", 0.937, 0.0875, 0.5153], ["Zr", 0.1812, 0.6855, 0.466], ["Zr", 0.3738, 0.7917, 0.3423], ["O", 0.1285, 0.0276, 0.3722], ["N", 0.0434, 0.6053, 0.7473], ["O", 0.0998, 0.2604, 0.2975], ["O", 0.6251, 0.3859, 0.324], ["O", 0.9345, 0.4529, 0.3312], ["Zr", 0.7377, 0.9227, 0.503], ["Zr", 0.9738, 0.0972, 0.763], ["O", 0.3638, 0.8596, 0.6013], ["N", 0.7193, 0.4704, 0.6361], ["O", 0.7782, 0.1371, 0.6393], ["O", 0.129, 0.1974, 0.7025], ["N", 0.46, 0.4423, 0.7474], ["O", 0.0329, 0.3293, 0.5666], ["Zr", 0.6923, 0.618, 0.4754], ["O", 0.5153, 0.1595, 0.6078], ["N", 0.4278, 0.3676, 0.6331], ["O", 0.1758, 0.254, 0.442], ["O", 0.7479, 0.5798, 0.7317], ["Zr", 0.9388, 0.3858, 0.4018], ["Zr", 0.6839, 0.767, 0.3705], ["O", 0.3201, 0.3382, 0.3642], ["Zr", 0.7155, 0.2849, 0.4892], ["Zr", 0.5437, 0.1132, 0.7636], ["O", 0.372, 0.7697, 0.5065], ["O", 0.216, 0.0716, 0.5144], ["O", 0.8664, 0.6061, 0.2718], ["Zr", 0.6119, 0.4181, 0.7846], ["O", 0.6723, 0.0727, 0.5119], ["O", 0.9535, 0.2631, 0.7738], ["O", 0.9185, 0.3179, 0.472], ["La", 0.9603, 0.6997, 0.3492], ["Zr", 0.3489, 0.2627, 0.4797], ["O", 0.468, 0.0161, 0.3619], ["N", 0.213, 0.5109, 0.4723], ["O", 0.1963, 0.5049, 0.6759], ["Zr", 0.5676, 0.4997, 0.6836], ["Zr", 0.3062, 0.2299, 0.7429], ["O", 0.2716, 0.6263, 0.2979], ["Zr", 0.7201, 0.7352, 0.5903], ["Zr", 0.0978, 0.4386, 0.298], ["La", 0.2016, 0.3359, 0.6238], ["N", 0.8869, 0.3887, 0.6889], ["Zr", 0.3799, 0.5911, 0.5215], ["Zr", 0.3687, 0.0013, 0.654], ["O", 0.7168, 0.1865, 0.2962], ["O", 0.5013, 0.5881, 0.3623], ["O", 0.191, 0.9828, 0.6093], ["La", 0.6622, 0.9237, 0.6843], ["Zr", 0.8831, 0.5446, 0.5623], ["O", 0.5907, 0.3026, 0.7188], ["O", 0.2848, 0.3567, 0.5332], ["N", 0.7842, 0.3313, 0.5606], ["O", 0.2611, 0.067, 0.8995], ["H", 0.8212, 0.6555, 0.2596], ["H", 0.6503, 0.4037, 0.1898], ["H", 0.5874, 0.236, 0.2003], ["H", 0.9604, 0.3859, 0.2084], ["H", 0.2341, 0.0559, 0.9325], ["H", 0.8046, 0.2921, 0.7941], ["H", 0.3807, 0.8614, 0.8107], ["H", 0.6805, 0.9506, 0.7943]]}, "structure_after_r2scan": {"lattice_angstrom": [[10.97, 0.0, 0.0], [-5.485, 9.5, 0.0], [0.0, 0.0, 28.035]], "sites_fractional": [["W", 0.1448, 0.6714, 0.0617], ["S", 0.8116, 0.338, 0.0055], ["S", 0.8121, 0.3379, 0.1176], ["W", 0.3115, 0.0043, 0.0616], ["S", 0.9782, 0.6714, 0.0058], ["S", 0.9781, 0.6707, 0.1179], ["W", 0.1449, 0.1718, 0.0621], ["S", 0.8117, 0.8382, 0.0057], ["S", 0.8109, 0.8377, 0.1178], ["W", 0.3118, 0.5046, 0.0617], ["S", 0.9784, 0.1711, 0.0058], ["S", 0.978, 0.1717, 0.1179], ["W", 0.478, 0.838, 0.0616], ["S", 0.1451, 0.5049, 0.0057], ["S", 0.145, 0.5046, 0.1176], ["W", 0.4781, 0.3378, 0.0616], ["S", 0.1437, 0.0043, 0.0066], ["S", 0.1448, 0.0043, 0.1178], ["W", 0.6448, 0.6718, 0.0615], ["S", 0.3113, 0.3376, 0.0057], ["S", 0.3121, 0.3384, 0.1178], ["W", 0.8116, 0.0047, 0.0618], ["S", 0.478, 0.6714, 0.0056], ["S", 0.4782, 0.6715, 0.1176], ["W", 0.6452, 0.1715, 0.0616], ["S", 0.3113, 0.8379, 0.0056], ["S", 0.3115, 0.8379, 0.1177], ["W", 0.8119, 0.5044, 0.0617], ["S", 0.4782, 0.1712, 0.0056], ["S", 0.4776, 0.1705, 0.1172], ["W", 0.9773, 0.8372, 0.062], ["S", 0.645, 0.5046, 0.0057], ["S", 0.6451, 0.5056, 0.1172], ["W", 0.9782, 0.3379, 0.0615], ["S", 0.6451, 0.0047, 0.0058], ["S", 0.6447, 0.0047, 0.1177], ["Zr", 0.1073, 0.1922, 0.3631], ["Zr", 0.845, 0.1608, 0.5738], ["N", 0.4821, 0.4839, 0.4569], ["Zr", 0.8836, 0.7456, 0.784], ["O", 0.6076, 0.8844, 0.3443], ["Zr", 0.6908, 0.101, 0.3564], ["Zr", 0.3015, 0.0083, 0.3909], ["O", 0.2172, 0.8275, 0.3471], ["O", 0.6008, 0.7082, 0.5238], ["O", 0.1302, 0.409, 0.3726], ["O", 0.3655, 0.9274, 0.7945], ["Zr", 0.5388, 0.411, 0.378], ["O", 0.85, 0.9016, 0.7931], ["Zr", 0.0522, 0.4308, 0.7292], ["O", 0.2721, 0.9004, 0.4502], ["O", 0.0686, 0.6627, 0.5221], ["O", 0.0914, 0.8453, 0.8078], ["O", 0.7263, 0.2585, 0.4083], ["O", 0.899, 0.1609, 0.377], ["O", 0.3201, 0.5789, 0.5874], ["O", 0.4313, 0.2144, 0.4171], ["O", 0.3436, 0.6944, 0.4015], ["Zr", 0.7649, 0.3782, 0.2745], ["O", 0.7893, 0.4893, 0.4832], ["O", 0.6244, 0.6918, 0.6532], ["N", 0.438, 0.2003, 0.7983], ["Zr", 0.56, 0.3525, 0.585], ["Zr", 0.0651, 0.982, 0.6686], ["N", 0.6383, 0.3255, 0.2154], ["O", 0.0324, 0.6161, 0.6202], ["O", 0.8652, 0.8155, 0.5179], ["O", 0.7363, 0.9233, 0.5786], ["N", 0.5559, 0.0597, 0.6924], ["Zr", 0.0462, 0.9726, 0.5562], ["O", 0.6526, 0.9892, 0.7686], ["O", 0.5187, 0.2464, 0.5131], ["O", 0.7193, 0.82, 0.4402], ["O", 0.9658, 0.405, 0.2404], ["La", 0.3938, 0.9804, 0.5323], ["O", 0.0264, 0.5907, 0.4157], ["O", 0.8476, 0.8101, 0.3307], ["Zr", 0.0919, 0.3054, 0.4983], ["N", 0.1615, 0.1385, 0.7958], ["Zr", 0.91, 0.5883, 0.6852], ["O", 0.9223, 0.81, 0.6099], ["O", 0.2965, 0.8, 0.6872], ["O", 0.89, 0.9855, 0.6992], ["Zr", 0.233, 0.665, 0.6304], ["N", 0.9996, 0.8049, 0.7108], ["O", 0.6942, 0.5536, 0.5512], ["O", 0.0274, 0.0941, 0.6049], ["O", 0.7327, 0.5996, 0.402], ["N", 0.2653, 0.0357, 0.7064], ["Zr", 0.6989, 0.2608, 0.6612], ["O", 0.7471, 0.5865, 0.8245], ["Zr", 0.3255, 0.4957, 0.4078], ["Zr", 0.1776, 0.8209, 0.7427], ["O", 0.7168, 0.2828, 0.7968], ["Zr", 0.2535, 0.0474, 0.8316], ["O", 0.9412, 0.0858, 0.5147], ["Zr", 0.1873, 0.6845, 0.4651], ["Zr", 0.3803, 0.7902, 0.341], ["O", 0.1352, 0.0265, 0.371], ["N", 0.054, 0.6082, 0.7448], ["O", 0.1055, 0.2591, 0.2968], ["O", 0.6368, 0.3886, 0.325], ["O", 0.9399, 0.4506, 0.3302], ["Zr", 0.7405, 0.9206, 0.5024], ["Zr", 0.9791, 0.0973, 0.7628], ["O", 0.3679, 0.8588, 0.6004], ["N", 0.7268, 0.4708, 0.6353], ["O", 0.784, 0.1367, 0.6389], ["O", 0.1352, 0.1973, 0.7025], ["N", 0.4665, 0.4436, 0.7474], ["O", 0.0395, 0.3288, 0.5659], ["Zr", 0.6999, 0.6176, 0.4752], ["O", 0.5208, 0.1597, 0.6068], ["N", 0.4356, 0.3681, 0.6329], ["O", 0.1815, 0.2532, 0.441], ["O", 0.7553, 0.577, 0.7327], ["Zr", 0.9445, 0.3849, 0.4014], ["Zr", 0.6909, 0.7653, 0.3703], ["O", 0.3262, 0.3373, 0.3638], ["Zr", 0.7214, 0.2827, 0.4886], ["Zr", 0.5502, 0.1129, 0.7622], ["O", 0.379, 0.7682, 0.5055], ["O", 0.2211, 0.0703, 0.5135], ["O", 0.8742, 0.6028, 0.2695], ["Zr", 0.6182, 0.4186, 0.7852], ["O", 0.6765, 0.0711, 0.5108], ["O", 0.9648, 0.266, 0.7754], ["O", 0.9254, 0.3173, 0.4711], ["La", 0.9672, 0.6976, 0.3479], ["Zr", 0.3538, 0.2602, 0.4792], ["O", 0.4741, 0.0145, 0.361], ["N", 0.2184, 0.5095, 0.4715], ["O", 0.2003, 0.5022, 0.675], ["Zr", 0.5746, 0.498, 0.6837], ["Zr", 0.3145, 0.23, 0.7423], ["O", 0.2775, 0.6238, 0.2971], ["Zr", 0.7255, 0.7328, 0.59], ["Zr", 0.1036, 0.4366, 0.2971], ["La", 0.2084, 0.3346, 0.6233], ["N", 0.8889, 0.3865, 0.6895], ["Zr", 0.3856, 0.5899, 0.521], ["Zr", 0.3736, 0.0005, 0.6529], ["O", 0.721, 0.1842, 0.295], ["O", 0.5075, 0.5865, 0.3617], ["O", 0.1957, 0.9831, 0.6084], ["La", 0.6665, 0.9223, 0.6834], ["Zr", 0.8901, 0.5429, 0.5619], ["O", 0.5903, 0.3009, 0.7173], ["O", 0.2906, 0.3551, 0.5323], ["N", 0.7918, 0.3297, 0.5599], ["O", 0.2643, 0.0703, 0.9007], ["H", 0.8297, 0.6539, 0.2581], ["H", 0.6187, 0.3903, 0.1953], ["H", 0.567, 0.2253, 0.2064], ["H", 0.9586, 0.3603, 0.2102], ["H", 0.217, 0.0759, 0.9288], ["H", 0.8104, 0.2933, 0.7941], ["H", 0.3827, 0.8594, 0.8102], ["H", 0.6865, 0.9519, 0.7933]]}, "definitions": "The barrier for holes is the channel's valence edge less the insulator's, and that for electrons is the insulator's conduction edge less the channel's. By our own rule, the glass's valence edge passes over one filled level for every 20 anions, which in oxides usually puts it 0.2 to 0.7 eV under the highest, and with nitrogen can put it further. Its conduction edge passes over up to as many empty levels that are spread over fewer than ten atoms.", "run_times": ["r²SCAN and HSE06 on the channel in our DFT code, 2 runs (3 to 12 atoms): 22 to 28 s each on 16 vCPUs (AMD EPYC, Intel Xeon).", "melt, quench and vibrations of the glass with PET-MAD, 6 runs (108 atoms): 1,938 to 2,370 s each on 4 vCPUs (AMD EPYC).", "r²SCAN relaxation of the glass in our DFT code, 6 runs (108 atoms): 148 to 864 s each on 16 vCPUs (AMD EPYC, Intel Xeon).", "levels of the glass in our DFT code, once with HSE06 and twice with dielectric-dependent PBE0, 6 runs (108 atoms): 274 to 532 s each on 16 vCPUs (AMD EPYC, Intel Xeon).", "melt and quench of the film with PET-MAD, 16 runs (123 atoms): 1,666 to 1,966 s each on 4 vCPUs (AMD EPYC).", "relaxation of the sheet on the film with PET-MAD and D3, 16 runs (159 atoms): 408 to 501 s each on 4 vCPUs (AMD EPYC).", "r²SCAN+rVV10 relaxation of the stack in our DFT code, 16 runs (159 atoms): 70 to 209 s each on 16 vCPUs (AMD EPYC, Intel Xeon)."]}